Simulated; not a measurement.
{"formula": "Er2Te5O13", "space_group": "P-1", "property": "orbital make-up of the electronic states", "method": {"name": "r²SCAN+rVV10, with Löwdin's projections of the states", "program": "our DFT code", "known_error": "In our tests on 61 crystals, our DFT code and VASP agreed within 0.05 eV on a centre and 1 point on a share nine times in ten, but another choice of orbitals often changes a share by 10 to 60% of itself, and typically moves a centre by 0.1 eV, or by 0.3 for an early metal's d and 0.7 for a metal's p."}, "notes": ["Our DFT code projects the states on free atoms' orbitals, made orthogonal by Löwdin's method, and our own script averages over energy, so counts and shares are approximate.", "A shell's centre is the mean energy of the middle 80% of its filled states, over all its element's atoms, and its marks are the means around their 10% and 90% points. Its count includes its share of the bonds, so a formally empty shell has one too.", "What a shell has below the lowest energy that is counted, as in the 2s bands of N, O and F, is left out, so its count can be short.", "Energies are from the valence-band top, and states are counted down to −12 eV, or −17 for Te 5s. A shell may have gaps between its marks, so its centre is a mean and needn't be a level. Weight in a distant band can pull a mark far out, and the centre too.", "The shares of the highest filled and the lowest empty state are means over any states that are degenerate with them. Those within 0.3 eV can differ, since a flatter band nearby can outweigh that state.", "The rest of the states lies in shells that aren't named, such as most elements' outer s, or in no orbital, as between the atoms. Most metals' empty p shells aren't projected on, so their neighbours' counts and shares take in part of that weight.", "The d shell of Er is wide enough to take in part of the neighbours' states, so its weight in the filled states can be too high.", "These states are calculated without spin–orbit coupling, which would split Te 5p.", "The remaining notes are on the crystal's structure and ground state.", "Er is calculated as trivalent, with its 4f electrons held in the core, so their moment and levels are left out. Its PAW file is pslibrary's, regenerated with an added f projector that was set by agreement with VASP.", "The gap in r²SCAN+rVV10 is usually too narrow, but the 4f levels that are left out, above all Pr's and Tb's, can really lie inside a wide gap, and make the real one narrower still.", "The ground state's values with spin–orbit coupling are our DFT code's without it, plus the changes that VASP finds in r²SCAN, since our DFT code can't add it with our PAW files that hold 4f electrons in the core."], "values": {"filled_shells": {"Er 5d": {"electrons_per_atom": 1.2, "centre_eV": -3.4, "lower_mark_eV": -6.2, "upper_mark_eV": -1.4}, "Te 5s": {"electrons_per_atom": 1.4, "centre_eV": -8.06, "lower_mark_eV": -10.7, "upper_mark_eV": -0.8}, "Te 5p": {"electrons_per_atom": 1.9, "centre_eV": -4.29, "lower_mark_eV": -6.4, "upper_mark_eV": -1.1}, "O 2p": {"electrons_per_atom": 5.0, "centre_eV": -2.72, "lower_mark_eV": -6.0, "upper_mark_eV": -0.9}}, "shares_within_0.3_eV_of_the_valence_band_top_percent": {"O 2p": 63, "Te 5p": 18, "Te 5s": 15, "Er 5d": 2, "the rest": 3}, "shares_within_0.3_eV_of_the_conduction_band_bottom_percent": {"Te 5p": 62, "O 2p": 18, "Er 5d": 4, "Te 5s": 1, "the rest": 16}, "shares_of_the_highest_filled_state_percent": {"O 2p": 66, "Te 5p": 16, "Te 5s": 14, "Er 5d": 1, "the rest": 3}, "shares_of_the_lowest_empty_state_percent": {"Te 5p": 63, "O 2p": 15, "Er 5d": 4, "Te 5s": 1, "the rest": 16}}, "structure": {"cell": {"a": 6.874, "b": 8.55, "c": 10.442, "alpha": 88.67, "beta": 86.64, "gamma": 74.93}, "sites": [["Er", "2i", 0.0021, 0.2643, 0.2631], ["Er", "2i", 0.448, 0.4707, 0.32], ["Te", "2i", 0.1259, 0.3473, 0.6058], ["Te", "2i", 0.1571, 0.8056, 0.1357], ["Te", "2i", 0.2731, 0.3956, 0.9812], ["Te", "2i", 0.2916, 0.8805, 0.4705], ["Te", "2i", 0.4343, 0.9046, 0.8033], ["O", "2i", 0.0437, 0.3506, 0.0644], ["O", "2i", 0.059, 0.8197, 0.534], ["O", "2i", 0.0632, 0.0179, 0.1931], ["O", "2i", 0.0634, 0.268, 0.7804], ["O", "2i", 0.1242, 0.4907, 0.3948], ["O", "2i", 0.2355, 0.4973, 0.6843], ["O", "2i", 0.3115, 0.7345, 0.7904], ["O", "2i", 0.3335, 0.7397, 0.2692], ["O", "2i", 0.3309, 0.225, 0.2781], ["O", "2i", 0.3365, 0.5137, 0.1153], ["O", "2i", 0.3431, 0.9846, 0.624], ["O", "2i", 0.4664, 0.672, 0.4975], ["O", "2i", 0.4597, 0.1923, 0.0172]], "relaxed_in": "r²SCAN+rVV10", "starting_structure": "a measured one from the Crystallography Open Database"}, "ground_state": {"method": "r²SCAN+rVV10", "program": "our DFT code", "energy_above_hull_meV_per_atom": 5, "magnetic_order_without_4f_moments": "none"}, "run_times": {"this_property": ["Our DFT code, r²SCAN+rVV10 single point with density of states (40 atoms, 36 k-points, 378-point k-mesh for the density of states): 4.7 min on 16 vCPUs (AMD EPYC)."]}}